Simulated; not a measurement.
{"formula": "YSb2", "space_group": "Cmce", "property": "Bader charges", "method": {"name": "r²SCAN+rVV10, with Bader's analysis of the density", "program": "our DFT code", "known_error": "In our tests on over 100 crystals, our DFT code's and VASP's mean charges of an element differed by 0.01 e in the median, and by about 0.3 e at most, in perchlorates, where our DFT code's match a calculation with all the electrons."}, "notes": ["Sites are numbered by element in the order of the structure's list, and are given only where an element's atoms differ by 0.05 e or more.", "A Bader charge is not an oxidation state: in a salt it's usually smaller, and in an alloy it also counts how the atoms share the space.", "Our own script averages the atoms' charges, and gives any maximum of the density on a bond between two like atoms of a non-metal or metalloid to those atoms.", "Electrons between the atoms, as in an electride, count as an atom's unless the density has a maximum there.", "The values leave out spin–orbit coupling."], "structure": {"cell": {"a": 6.139, "b": 5.996, "c": 17.972}, "sites": [["Y", "8f", 0, 0.1453, 0.1105], ["Sb", "8e", 0.25, 0.3761, 0.25], ["Sb", "8f", 0, 0.1399, 0.4367]], "relaxed_in": "r²SCAN+rVV10", "starting_structure": "a calculated one from the Open Quantum Materials Database"}, "values": {"mean_charges_e": {"Y": 1.68, "Sb": -0.84}, "charges_of_unlike_sites_e": {"Sb1": -0.58, "Sb2": -1.1}, "mean_basin_volumes_Å3": {"Y": 16.8, "Sb": 33.0}}, "ground_state": {"method": "r²SCAN+rVV10", "program": "our DFT code", "energy_above_hull_meV_per_atom": 46, "magnetic_order": "none"}, "run_times": {"this_property": ["Our DFT code, r²SCAN+rVV10 single point with Bader charges (12 atoms, 256 k-points): 12 s on 16 vCPUs (AMD EPYC)."]}}